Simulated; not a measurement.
{"formula": "CrRh9Pt2", "space_group": "P4/mmm", "property": "orbital make-up of the electronic states", "method": {"name": "r²SCAN, with Löwdin's projections of the states", "program": "our DFT code", "known_error": "In our tests on 61 crystals, our DFT code and VASP agreed within 0.05 eV on a centre and 1 point on a share nine times in ten, but another choice of orbitals often changes a share by 10 to 60% of itself, and typically moves a centre by 0.1 eV, or by 0.3 for an early metal's d and 0.7 for a metal's p."}, "notes": ["Our DFT code projects the states on free atoms' orbitals, made orthogonal by Löwdin's method, and our own script averages over energy, so counts and shares are approximate.", "A shell's centre is the mean energy of the middle 80% of its filled states, over all its element's atoms, and its marks are the means around their 10% and 90% points. Its count includes its share of the bonds, so a formally empty shell has one too.", "Energies are from the Fermi level, and states are counted down to −12 eV, or −17 for Cr 3d. A shell may have gaps between its marks, so its centre is a mean and needn't be a level. Weight in a distant band can pull a mark far out, and the centre too.", "Densities of states are of both spins, and are converged to about 5%, except beside narrow peaks and in dips. Those at the Fermi level are averaged over about 0.1 eV, so beside a steep edge they take in its tail.", "The rest of the states lies in shells that aren't named, such as most elements' outer s, or in no orbital, as between the atoms. Most metals' empty p shells aren't projected on, so their neighbours' counts and shares take in part of that weight.", "These states are calculated without spin–orbit coupling, which would split Pt 5d.", "The remaining notes are on the crystal's structure and ground state.", "r²SCAN puts the magnetic metals Cr, Fe and Co too low in energy beside many of their compounds, so one that has been made can seem unstable, most of all where that element is among its competing phases.", "r²SCAN can give a metal moments that are too large, or that the real one lacks, and can choose the wrong order."], "caution": "The crystal's structure or ground state is in some doubt; see the notes after the results.", "structure": {"cell": {"a": 3.813, "c": 11.484}, "sites": [["Cr", "1a", 0, 0, 0], ["Rh", "1c", 0.5, 0.5, 0], ["Rh", "2e", 0, 0.5, 0.5], ["Rh", "2h", 0.5, 0.5, 0.3303], ["Rh", "4i", 0, 0.5, 0.1619], ["Pt", "2g", 0, 0, 0.3343]], "relaxed_in": "r²SCAN", "starting_structure": "a calculated one from the Alexandria database"}, "values": {"filled_shells": {"Cr 3d": {"electrons_per_atom": 4.9, "centre_eV": -2.33, "lower_mark_eV": -4.9, "upper_mark_eV": -0.6}, "Rh 4d": {"electrons_per_atom": 8.2, "centre_eV": -3.03, "lower_mark_eV": -5.6, "upper_mark_eV": -0.7}, "Pt 5d": {"electrons_per_atom": 8.8, "centre_eV": -4.04, "lower_mark_eV": -6.0, "upper_mark_eV": -1.1}}, "states_at_the_fermi_level_per_eV_per_atom": 1.2, "mean_states_per_eV_per_atom_in_ranges_from_the_fermi_level": {"−1.5 to 0 eV": 1.25, "−0.3 to 0 eV": 1.1, "0 to 0.3 eV": 1.36, "0 to 1.5 eV": 0.95}, "shares_at_the_fermi_level_percent": {"Rh 4d": 76, "Pt 5d": 13, "Cr 3d": 5, "the rest": 5}, "states_at_the_fermi_level_per_eV_per_atom_of_its_element": {"Cr 3d": 0.76, "Rh 4d": 1.22, "Pt 5d": 0.96}}, "ground_state": {"method": "r²SCAN", "program": "our DFT code", "energy_above_hull_meV_per_atom": 34, "magnetic_order": "ferromagnetic", "kind_of_order_is_decided_in_this_method": false}, "notes_on_the_results": {"notes": ["Within 1.5 eV of the Fermi level the density of states, per eV and atom and averaged over about 0.1 eV, is highest (1.44) at +0.30 eV. Within 1.5 eV of the Fermi level it is lowest (0.27) at the upper end of that range.", "The remaining notes are on the crystal's structure and ground state.", "The magnetic order is undecided, since the lowest states are too close to rank with confidence."]}, "run_times": {"this_property": ["Our DFT code, r²SCAN single point with density of states (12 atoms, 243 k-points, 1,734-point k-mesh for the density of states, spin-polarised): 48 s on 16 vCPUs (AMD EPYC)."]}}